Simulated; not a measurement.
{"formula": "MnTiO3", "space_group": "R-3", "property": "magnetic ground state among collinear orders", "method": {"name": "r²SCAN+U (U = 1.7 eV on Mn and 1.4 eV on Ti)", "program": "dft", "known_error": "On oxides and halides with a U in our tests, it told rightly whether a magnet has a net moment or is an antiferromagnet in 158 of 184, missed measured ordered moments by 0.3 μB on average, and gave an order to 10 of 11 that really have none."}, "notes": ["The moments are spins alone, and a site's is that within a sphere whose radius is about 0.4 of its atom's shortest bond.", "In our tests on oxides of divalent Mn or Ni, the gap in r²SCAN with a U was mostly too narrow, by up to 1.8 eV."], "caution": "Some of these results are doubtful; see the notes after them.", "structure": {"cell": {"a": 5.143, "c": 14.29}, "sites": [["Mn", "6c", 0, 0, 0.1408], ["Ti", "6c", 0, 0, 0.3525], ["O", "18f", 0.015, 0.3775, 0.9227]], "relaxed_in": "r²SCAN+U (U = 1.7 eV on Mn and 1.4 eV on Ti)", "starting_structure": "a measured one from the Crystallography Open Database"}, "values": {"magnetic_order": "antiferromagnetic", "kind_of_order_is_decided_in_this_method": true, "net_moment_μB_per_formula_unit": 0.0, "site_moments_μB": {"Mn": [4.15, -4.15]}, "list_of_orders": [{"order": "the ground state's order (spins opposed in all of the Mn–Mn pairs at 3.07 Å and all at 3.98 Å)", "energy_meV_per_magnetic_atom": -27}, {"order": "spins opposed in all of the Mn–Mn pairs at 3.07 Å and none at 3.98 Å", "energy_meV_per_magnetic_atom": -27}, {"order": "spins opposed in 2/3 of the Mn–Mn pairs at 3.07 Å and none at 3.98 Å", "energy_meV_per_magnetic_atom": -21}, {"order": "spins opposed in 2/3 of the Mn–Mn pairs at 3.07 Å and all at 3.98 Å", "energy_meV_per_magnetic_atom": -18.9}, {"order": "parallel spins", "energy_meV_per_magnetic_atom": 0}]}, "measured": ["The measured magnetic order is antiferromagnetic, with k = (0, 0, 0), at 10 K, by neutron diffraction, on a powder (Silverstein et al., arXiv:1602.02668, 2016).", "The measured ordered moment of its Mn atoms is 4.55 μB, at 4.2 K, by neutron diffraction (quoted by Ali et al., arXiv:2408.16301, 2024).", "A real order can be non-collinear, or repeat over a longer distance than any of the few arrangements that are calculated.", "An ordered moment that is measured by neutrons includes the orbital part, and in an antiferromagnet is lowered by zero-point fluctuations of the spins, while a calculated one is the spin within a sphere."], "ground_state": {"method": "r²SCAN+U", "program": "dft", "energy_above_hull_meV_per_atom": 0}, "notes_on_the_results": {"notes": ["By their coarse meshes of k-points, the list's energies can be several meV off.", "Spins are opposed in all of the Mn–Mn pairs at 3.06 Å and in all at 4.03 Å. The spins form alternating (012) layers, 1.6 to 2.1 Å apart.", "This is the lowest state found from eight collinear starts. The list's distances and energies, per Mn, are from rougher runs with fewer k-points, on the structure relaxed from parallel spins. With the two compared states relaxed and with the full k-points, this state lies 29 meV per Mn below parallel spins. The list leaves out further states, from −11.6 up."]}}